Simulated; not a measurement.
{"formula": "Sb2S3", "space_group": "Pnma", "property": "the elastic constants, and the bulk, shear and Young's moduli", "method": {"name": "small strains, starting from the crystal as relaxed in r²SCAN", "program": "VASP 6.6.1", "run_in": "r²SCAN", "as_run": ["VASP strained the relaxed crystal, in r²SCAN."], "by_quantity": ["bulk modulus: r²SCAN, Hill's mean"], "in_general": "The cell is strained slightly along each independent direction, its atoms are relaxed, and the elastic constants are read from the stresses, in the ground state's own method and magnetic order. The moduli are Hill's means for a dense polycrystal at 0 K. They say how a perfect crystal gives at first, and nothing of when it yields or breaks. Our DFT code, VASP or ABINIT gives the forces and stresses, and our own scripts fit the constants to them. Outside our DFT code they also relax the atoms, and they correct VASP's stress for its cutoff.", "caveats": ["The moduli of chains, molecules or separate atoms can depend strongly on how dispersion forces are treated. In our tests on seven such crystals, rVV10 multiplied r²SCAN's bulk modulus by 1.0 to 2.1, most in a noble gas and least in those with hydrogen bonds."]}, "notes": ["VASP strained the relaxed crystal, in r²SCAN.", "The moduli of chains, molecules or separate atoms can depend strongly on how dispersion forces are treated. In our tests on seven such crystals, rVV10 multiplied r²SCAN's bulk modulus by 1.0 to 2.1, most in a noble gas and least in those with hydrogen bonds."], "caution": "Some of these results are doubtful; see the notes after them.", "values": {"bulk_modulus_in_GPa": 22, "shear_modulus_in_GPa": 13, "Young's_modulus_in_GPa": 33}, "structure": {"cell": {"a": 11.849, "b": 3.847, "c": 11.402}, "sites": [["Sb", "4c", 0.0345, 0.25, 0.1735], ["Sb", "4c", 0.3577, 0.25, 0.9662], ["S", "4c", 0.0478, 0.25, 0.6202], ["S", "4c", 0.1994, 0.25, 0.3121], ["S", "4c", 0.3756, 0.25, 0.562]], "relaxed_in": "r²SCAN", "starting_structure": "a measured one from the Crystallography Open Database"}, "notes_on_the_results": {"notes": ["Elastic constants in GPa (atoms relaxed under strains of about 1%, x along a and y in the plane of a and b): C₁₁ = 21.8, C₁₂ = 13.3, C₁₃ = 9.5, C₂₂ = 93.4, C₂₃ = 21.8, C₃₃ = 33.5, C₄₄ = 26.5, C₅₅ = 10.3, C₆₆ = 6.0.", "A polycrystal, by Hill's mean: bulk modulus 22.0 GPa, shear modulus 13.0 GPa, Young's modulus 32.6 GPa, Poisson's ratio 0.25. The crystal is so anisotropic that the mean is only a rough guide, since Reuss's and Voigt's bounds put the bulk modulus between 17.6 and 26.4 GPa and the shear modulus between 10.5 and 15.5 GPa."]}, "run_times": {"this_calculation": ["The learned potential PET-OMat, finite-difference Hessian to precondition DFT's relaxation, 7 runs (20 atoms): 10 to 11 s each on 4 vCPUs (Intel Xeon), summing to 72 s.", "VASP, r²SCAN relaxation in a fixed cell for the elastic constants, 7 runs (20 atoms, 40 k-points): from 9.7 min (2 steps) to 60 min (14 steps) on 16 vCPUs, summing to 3.5 h.", "Together these used 55 vCPU-hours."]}}